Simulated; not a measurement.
{"formula": "NaFe2Br6", "space_group": "C2", "property": "orbital make-up of the electronic states", "method": {"name": "r²SCAN+U+rVV10 (U = 2.5 eV on Fe), with Löwdin's projections of the states", "program": "our DFT code", "known_error": "In our tests on eleven compounds of Cr to Ni, VASP's U, which acts on other orbitals than our DFT code's, gave the d states 1 to 9 points more of the valence edge, in one made the lowest empty state another band's, and moved the d states' centre up by up to 0.4 eV and the anion's p down by up to 0.6 in the five where those were compared, while another choice of orbitals often changes a share by 10 to 60% of itself."}, "notes": ["Our DFT code projects the states on free atoms' orbitals, made orthogonal by Löwdin's method, and our own script averages over energy, so counts and shares are approximate.", "A shell's centre is the mean energy of the middle 80% of its filled states, over all its element's atoms, and its marks are the means around their 10% and 90% points. Its count includes its share of the bonds, so a formally empty shell has one too.", "Energies are from the valence-band top, and states are counted down to −12 eV, or −17 for Br 4p. A shell may have gaps between its marks, so its centre is a mean and needn't be a level. Weight in a distant band can pull a mark far out, and the centre too.", "The U lowers the filled states of the shell that it acts on and raises the empty ones, so these figures depend on its size.", "The shares of the highest filled and the lowest empty state are means over any states that are degenerate with them. Those within 0.3 eV can differ, since a flatter band nearby can outweigh that state.", "The rest of the states lies in shells that aren't named, such as most elements' outer s, or in no orbital, as between the atoms. Most metals' empty p shells aren't projected on, so their neighbours' counts and shares take in part of that weight.", "These states are calculated without spin–orbit coupling, which would split Br 4p.", "The remaining notes are on the crystal's structure and ground state.", "In our tests on five chlorides and bromides, the gap in r²SCAN with a U was up to 1.5 eV too narrow.", "r²SCAN+U+rVV10 can choose the wrong magnetic order, or give one to a crystal that really has none.", "With a U, an order of the d orbitals can distort a crystal far more than it really does."], "caution": "The crystal's structure or ground state is in some doubt; see the notes after the results.", "structure": {"cell": {"a": 13.378, "b": 12.155, "c": 6.843, "beta": 100.6}, "sites": [["Na", "2a", 0, 0, 0], ["Na", "2b", 0, 0.2078, 0.5], ["Fe", "4c", 0.1933, 0.5204, 0.5455], ["Fe", "4c", 0.2006, 0.6942, 0.0382], ["Br", "4c", 0.1167, 0.1878, 0.8894], ["Br", "4c", 0.1176, 0.8401, 0.8451], ["Br", "4c", 0.1279, 0.0175, 0.3981], ["Br", "4c", 0.1308, 0.368, 0.3569], ["Br", "4c", 0.1314, 0.681, 0.3617], ["Br", "4c", 0.1338, 0.5182, 0.8539]], "relaxed_in": "r²SCAN+U+rVV10 (U = 2.5 eV on Fe)", "starting_structure": "a calculated one from the Alexandria database"}, "values": {"filled_shells": {"Fe 3d": {"electrons_per_atom": 6.1, "centre_eV": -4.76, "lower_mark_eV": -6.8, "upper_mark_eV": -1.1}, "Br 4p": {"electrons_per_atom": 5.5, "centre_eV": -2.02, "lower_mark_eV": -3.8, "upper_mark_eV": -0.8}}, "shares_within_0.3_eV_of_the_valence_band_top_percent": {"Fe 3d": 66, "Br 4p": 33, "the rest": 1}, "shares_within_0.3_eV_of_the_conduction_band_bottom_percent": {"Fe 3d": 77, "Br 4p": 20, "the rest": 3}, "shares_of_the_highest_filled_state_percent": {"Fe 3d": 62, "Br 4p": 37, "the rest": 1}, "shares_of_the_lowest_empty_state_percent": {"Fe 3d": 76, "Br 4p": 20, "the rest": 4}}, "ground_state": {"method": "r²SCAN+U+rVV10", "program": "our DFT code", "energy_above_hull_meV_per_atom": 69, "magnetic_order": "antiferromagnetic", "kind_of_order_is_decided_in_this_method": false}, "notes_on_the_results": {"notes": ["The remaining notes are on the crystal's structure and ground state.", "The crystal's relaxation began in space group C2/c with 18 atoms in the primitive cell, and didn't keep that symmetry.", "The magnetic order is undecided, since the lowest states are too close to rank with confidence.", "The gap depends on the order: in r²SCAN+U+rVV10 and on the same k-points, another state, with a net moment of 1.0 μB per formula unit, has a gap that is 0.07 eV narrower.", "The electrons with a U may settle in several states, and this is the lowest that a search found in this cell."]}, "run_times": {"this_property": ["Our DFT code, r²SCAN+U+rVV10 single point with density of states (18 atoms, 36 k-points, 441-point k-mesh for the density of states, spin-polarised): 11 min on 16 vCPUs (Intel Xeon)."]}}